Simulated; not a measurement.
{"material": "amorphous Ti₀.₈Ga₀.₂O₁.₆₃N₀.₁₈ on GaN", "family": "amorphous insulators on GaN and silicon carbide", "design": {"channel": "GaN", "host": "Ti", "guest": "Ga", "share": 0.2, "nitrogen": 0.1}, "what": "one periodic stack of amorphous Ti₀.₈Ga₀.₂O₁.₆₃N₀.₁₈ and GaN(0001), with two interfaces", "formula": "Ga128Ti32H18N128O73", "method": "Quenched from the melt with the learned potential PET-MAD, and partly relaxed in r²SCAN with the channel's inner planes held. The barriers use this stack's line-up, HSE06 edges for the channel, and dielectric-dependent PBE0 edges for the vibrating glass. The channel is two mirrored halves, whose backs are capped with hydrogen and face each other across a gap.", "check_against_measurements": {"summary": "Barriers for holes were compared with 18 photoemission values from three groups, mostly of simple oxides on GaN. A change of insulator within one group's values was 0.63 eV off, against 1.03 eV for predicting no change, but among the metal oxides alone it was hardly better than predicting no change. Barriers for electrons failed the same check (1.6 eV off, no better than no change), and oxynitrides, the interface's own dipole and the other properties are unchecked.", "properties": {"barrier for holes": {"bar": "missed, with an error in a change of 0.63 eV, where 0.5 was allowed and predicting no change gives 1.03", "least_change_taken_as_resolved": "0.65 eV"}}, "failed": {"barrier for electrons": "an error in a change of 1.63 eV, against a bar of 0.50 and 1.60 for predicting no change"}}, "known_limit": "Against 12 measured cases on GaN and SiC, ten of this method's conduction edges were within about 0.8 eV, as often high as low. MgO's was about 3 eV too low, and that of an oxide of Al and Ti 1.5 eV too high. So a change in the barrier for electrons between insulators was no better than predicting none.", "caveats": ["By our own rule, a cell is partly crystallised if its cations' strongest Bragg peak is over half a perfect crystal's. Glassy ones have 0.15 to 0.4 of it, and some lie between.", "The hybrid's gaps of these glasses can miss those of real films by about 2 eV either way. Silica's is 9.9 eV against a measured 8.9 (Afanas'ev and Stesmans, 2000), and MgO's barriers on GaN are 2.3 eV for holes and 0.1 for electrons, against a measured 1.2 and 2.8 (Supardan and colleagues, 2019)."], "against_photoemission": "This very pair wasn't compared. In the check's TiO₂ on GaN, the insulator's conduction edge over the channel's valence edge is 0.53 eV above one group's measured value, and the barrier for holes is 0.34 eV above one group's measured value. Nitrogen moves the valence edge, and this design may miss by another amount.", "quench_ps": 14.1, "partly_crystallised": false, "strongest_bragg_peak_of_the_cations": 0.174, "barriers_ev": {"electrons": 0.887, "holes": 0.259}, "r2scan_gap_at_one_k_point_ev": 1.84, "largest_force_left_ev_angstrom": 0.251, "structure_from_learned_potential": {"lattice_angstrom": [[9.567, 5.524, 0.0], [-9.567, 5.524, 0.0], [0.0, 0.0, 45.625]], "sites_fractional": [["Ga", 0.0024, 0.5074, 0.6146], ["Ga", 0.1652, 0.8386, 0.6135], ["Ga", 0.9979, 0.0114, 0.6157], ["Ga", 0.168, 0.3412, 0.6165], ["Ga", 0.3321, 0.6677, 0.6153], ["Ga", 0.3353, 0.1711, 0.614], ["Ga", 0.5003, 0.5067, 0.6146], ["Ga", 0.6687, 0.8388, 0.6112], ["Ga", 0.4964, 0.9963, 0.6154], ["Ga", 0.6686, 0.3425, 0.6163], ["Ga", 0.8367, 0.6783, 0.6151], ["Ga", 0.8326, 0.1757, 0.6157], ["N", 0.1674, 0.6724, 0.6008], ["N", 0.334, 0.0025, 0.6003], ["N", 0.1678, 0.1736, 0.6021], ["N", 0.3322, 0.502, 0.6005], ["N", 0.498, 0.8338, 0.6], ["N", 0.502, 0.3381, 0.6011], ["N", 0.6699, 0.6721, 0.5997], ["N", 0.8337, 0.0111, 0.6001], ["N", 0.6621, 0.1701, 0.6028], ["N", 0.8358, 0.5087, 0.6013], ["N", 0.0003, 0.8449, 0.6011], ["N", 0.0007, 0.3392, 0.601], ["Ga", 0.167, 0.6671, 0.558], ["Ga", 0.3338, 0.0002, 0.5579], ["Ga", 0.1667, 0.1678, 0.5586], ["Ga", 0.333, 0.4999, 0.5582], ["Ga", 0.499, 0.8331, 0.5577], ["Ga", 0.5009, 0.3341, 0.5583], ["Ga", 0.6671, 0.6666, 0.5575], ["Ga", 0.834, 0.0021, 0.5577], ["Ga", 0.666, 0.1671, 0.5589], ["Ga", 0.8337, 0.5011, 0.5584], ["Ga", 0.9995, 0.8348, 0.5581], ["Ga", 0.0004, 0.3339, 0.5583], ["N", 0.0, 0.5, 0.544], ["N", 0.1667, 0.8333, 0.544], ["N", 0.0, 0.0, 0.544], ["N", 0.1667, 0.3333, 0.544], ["N", 0.3333, 0.6667, 0.544], ["N", 0.3333, 0.1667, 0.544], ["N", 0.5, 0.5, 0.544], ["N", 0.6667, 0.8333, 0.544], ["N", 0.5, 0.0, 0.544], ["N", 0.6667, 0.3333, 0.544], ["N", 0.8333, 0.6667, 0.544], ["N", 0.8333, 0.1667, 0.544], ["Ga", 0.0, 0.5, 0.5011], ["Ga", 0.1667, 0.8333, 0.5011], ["Ga", 0.0, 0.0, 0.5011], ["Ga", 0.1667, 0.3333, 0.5011], ["Ga", 0.3333, 0.6667, 0.5011], ["Ga", 0.3333, 0.1667, 0.5011], ["Ga", 0.5, 0.5, 0.5011], ["Ga", 0.6667, 0.8333, 0.5011], ["Ga", 0.5, 0.0, 0.5011], ["Ga", 0.6667, 0.3333, 0.5011], ["Ga", 0.8333, 0.6667, 0.5011], ["Ga", 0.8333, 0.1667, 0.5011], ["N", 0.1667, 0.6667, 0.4871], ["N", 0.3333, 1.0, 0.4871], ["N", 0.1667, 0.1667, 0.4871], ["N", 0.3333, 0.5, 0.4871], ["N", 0.5, 0.8333, 0.4871], ["N", 0.5, 0.3333, 0.4871], ["N", 0.6667, 0.6667, 0.4871], ["N", 0.8333, 1.0, 0.4871], ["N", 0.6667, 0.1667, 0.4871], ["N", 0.8333, 0.5, 0.4871], ["N", 0.0, 0.8333, 0.4871], ["N", 1.0, 0.3333, 0.4871], ["Ga", 0.1667, 0.6667, 0.4442], ["Ga", 0.3333, 1.0, 0.4442], ["Ga", 0.1667, 0.1667, 0.4442], ["Ga", 0.3333, 0.5, 0.4442], ["Ga", 0.5, 0.8333, 0.4442], ["Ga", 0.5, 0.3333, 0.4442], ["Ga", 0.6667, 0.6667, 0.4442], ["Ga", 0.8333, 1.0, 0.4442], ["Ga", 0.6667, 0.1667, 0.4442], ["Ga", 0.8333, 0.5, 0.4442], ["Ga", 0.0, 0.8333, 0.4442], ["Ga", 1.0, 0.3333, 0.4442], ["N", 0.0, 0.5, 0.4302], ["N", 0.1667, 0.8333, 0.4302], ["N", 0.0, 0.0, 0.4302], ["N", 0.1667, 0.3333, 0.4302], ["N", 0.3333, 0.6667, 0.4302], ["N", 0.3333, 0.1667, 0.4302], ["N", 0.5, 0.5, 0.4302], ["N", 0.6667, 0.8333, 0.4302], ["N", 0.5, 0.0, 0.4302], ["N", 0.6667, 0.3333, 0.4302], ["N", 0.8333, 0.6667, 0.4302], ["N", 0.8333, 0.1667, 0.4302], ["Ga", 0.0, 0.5, 0.3873], ["Ga", 0.1667, 0.8333, 0.3873], ["Ga", 0.0, 0.0, 0.3873], ["Ga", 0.1667, 0.3333, 0.3873], ["Ga", 0.3333, 0.6667, 0.3873], ["Ga", 0.3333, 0.1667, 0.3873], ["Ga", 0.5, 0.5, 0.3873], ["Ga", 0.6667, 0.8333, 0.3873], ["Ga", 0.5, 0.0, 0.3873], ["Ga", 0.6667, 0.3333, 0.3873], ["Ga", 0.8333, 0.6667, 0.3873], ["Ga", 0.8333, 0.1667, 0.3873], ["N", 0.1667, 0.6667, 0.3732], ["N", 0.3333, 1.0, 0.3732], ["N", 0.1667, 0.1667, 0.3732], ["N", 0.3333, 0.5, 0.3732], ["N", 0.5, 0.8333, 0.3732], ["N", 0.5, 0.3333, 0.3732], ["N", 0.6667, 0.6667, 0.3732], ["N", 0.8333, 1.0, 0.3732], ["N", 0.6667, 0.1667, 0.3732], ["N", 0.8333, 0.5, 0.3732], ["N", 0.0, 0.8333, 0.3732], ["N", 1.0, 0.3333, 0.3732], ["H", 0.3333, 1.0, 0.3509], ["H", 0.1667, 0.1667, 0.3509], ["H", 0.3333, 0.5, 0.3509], ["H", 0.5, 0.8333, 0.3509], ["H", 0.6667, 0.6667, 0.3509], ["H", 0.6667, 0.1667, 0.3509], ["H", 0.8333, 0.5, 0.3509], ["H", 0.0, 0.8333, 0.3509], ["H", 1.0, 0.3333, 0.3509], ["Ga", 0.9984, 0.4987, 0.0006], ["Ga", 0.1631, 0.8326, 0.0014], ["Ga", 0.9982, 0.0043, 0.0005], ["Ga", 0.169, 0.3357, 0.0], ["Ga", 0.3251, 0.6634, 0.0023], ["Ga", 0.3337, 0.1667, 0.0024], ["Ga", 0.4963, 0.5022, 0.9998], ["Ga", 0.6664, 0.8372, 0.9999], ["Ga", 0.4911, 0.9913, 0.9987], ["Ga", 0.659, 0.3263, 0.9983], ["Ga", 0.8316, 0.6651, 0.0072], ["Ga", 0.8331, 0.1701, 0.9998], ["N", 0.16, 0.6655, 0.0156], ["N", 0.3302, 0.9984, 0.015], ["N", 0.1657, 0.1672, 0.0143], ["N", 0.3313, 0.5001, 0.0153], ["N", 0.4968, 0.8289, 0.0139], ["N", 0.4981, 0.3375, 0.0141], ["N", 0.6659, 0.6692, 0.0135], ["N", 0.832, 0.0013, 0.0144], ["N", 0.6614, 0.1605, 0.0134], ["N", 0.8272, 0.4954, 0.0138], ["N", 0.9963, 0.8359, 0.0142], ["N", 0.002, 0.3336, 0.0142], ["Ga", 0.1657, 0.6662, 0.0577], ["Ga", 0.3338, 0.9998, 0.0573], ["Ga", 0.1668, 0.1673, 0.0571], ["Ga", 0.3328, 0.4996, 0.0574], ["Ga", 0.4998, 0.8335, 0.0569], ["Ga", 0.5003, 0.3343, 0.0568], ["Ga", 0.6648, 0.6671, 0.0575], ["Ga", 0.8333, 0.0006, 0.0569], ["Ga", 0.6659, 0.1654, 0.0562], ["Ga", 0.8324, 0.4972, 0.0574], ["Ga", 0.0013, 0.8354, 0.0578], ["Ga", 0.0006, 0.3329, 0.0569], ["N", 0.0, 0.5, 0.071], ["N", 0.1667, 0.8333, 0.071], ["N", 0.0, 0.0, 0.071], ["N", 0.1667, 0.3333, 0.071], ["N", 0.3333, 0.6667, 0.071], ["N", 0.3333, 0.1667, 0.071], ["N", 0.5, 0.5, 0.071], ["N", 0.6667, 0.8333, 0.071], ["N", 0.5, 0.0, 0.071], ["N", 0.6667, 0.3333, 0.071], ["N", 0.8333, 0.6667, 0.071], ["N", 0.8333, 0.1667, 0.071], ["Ga", 0.0, 0.5, 0.1138], ["Ga", 0.1667, 0.8333, 0.1138], ["Ga", 0.0, 0.0, 0.1138], ["Ga", 0.1667, 0.3333, 0.1138], ["Ga", 0.3333, 0.6667, 0.1138], ["Ga", 0.3333, 0.1667, 0.1138], ["Ga", 0.5, 0.5, 0.1138], ["Ga", 0.6667, 0.8333, 0.1138], ["Ga", 0.5, 0.0, 0.1138], ["Ga", 0.6667, 0.3333, 0.1138], ["Ga", 0.8333, 0.6667, 0.1138], ["Ga", 0.8333, 0.1667, 0.1138], ["N", 0.1667, 0.6667, 0.1279], ["N", 0.3333, 1.0, 0.1279], ["N", 0.1667, 0.1667, 0.1279], ["N", 0.3333, 0.5, 0.1279], ["N", 0.5, 0.8333, 0.1279], ["N", 0.5, 0.3333, 0.1279], ["N", 0.6667, 0.6667, 0.1279], ["N", 0.8333, 1.0, 0.1279], ["N", 0.6667, 0.1667, 0.1279], ["N", 0.8333, 0.5, 0.1279], ["N", 0.0, 0.8333, 0.1279], ["N", 1.0, 0.3333, 0.1279], ["Ga", 0.1667, 0.6667, 0.1708], ["Ga", 0.3333, 1.0, 0.1708], ["Ga", 0.1667, 0.1667, 0.1708], ["Ga", 0.3333, 0.5, 0.1708], ["Ga", 0.5, 0.8333, 0.1708], ["Ga", 0.5, 0.3333, 0.1708], ["Ga", 0.6667, 0.6667, 0.1708], ["Ga", 0.8333, 1.0, 0.1708], ["Ga", 0.6667, 0.1667, 0.1708], ["Ga", 0.8333, 0.5, 0.1708], ["Ga", 0.0, 0.8333, 0.1708], ["Ga", 1.0, 0.3333, 0.1708], ["N", 0.0, 0.5, 0.1848], ["N", 0.1667, 0.8333, 0.1848], ["N", 0.0, 0.0, 0.1848], ["N", 0.1667, 0.3333, 0.1848], ["N", 0.3333, 0.6667, 0.1848], ["N", 0.3333, 0.1667, 0.1848], ["N", 0.5, 0.5, 0.1848], ["N", 0.6667, 0.8333, 0.1848], ["N", 0.5, 0.0, 0.1848], ["N", 0.6667, 0.3333, 0.1848], ["N", 0.8333, 0.6667, 0.1848], ["N", 0.8333, 0.1667, 0.1848], ["Ga", 0.0, 0.5, 0.2277], ["Ga", 0.1667, 0.8333, 0.2277], ["Ga", 0.0, 0.0, 0.2277], ["Ga", 0.1667, 0.3333, 0.2277], ["Ga", 0.3333, 0.6667, 0.2277], ["Ga", 0.3333, 0.1667, 0.2277], ["Ga", 0.5, 0.5, 0.2277], ["Ga", 0.6667, 0.8333, 0.2277], ["Ga", 0.5, 0.0, 0.2277], ["Ga", 0.6667, 0.3333, 0.2277], ["Ga", 0.8333, 0.6667, 0.2277], ["Ga", 0.8333, 0.1667, 0.2277], ["N", 0.1667, 0.6667, 0.2417], ["N", 0.3333, 1.0, 0.2417], ["N", 0.1667, 0.1667, 0.2417], ["N", 0.3333, 0.5, 0.2417], ["N", 0.5, 0.8333, 0.2417], ["N", 0.5, 0.3333, 0.2417], ["N", 0.6667, 0.6667, 0.2417], ["N", 0.8333, 1.0, 0.2417], ["N", 0.6667, 0.1667, 0.2417], ["N", 0.8333, 0.5, 0.2417], ["N", 0.0, 0.8333, 0.2417], ["N", 1.0, 0.3333, 0.2417], ["H", 0.3333, 1.0, 0.2641], ["H", 0.1667, 0.1667, 0.2641], ["H", 0.3333, 0.5, 0.2641], ["H", 0.5, 0.8333, 0.2641], ["H", 0.6667, 0.6667, 0.2641], ["H", 0.6667, 0.1667, 0.2641], ["H", 0.8333, 0.5, 0.2641], ["H", 0.0, 0.8333, 0.2641], ["H", 1.0, 0.3333, 0.2641], ["Ti", 0.4049, 0.2558, 0.7758], ["Ti", 0.526, 0.0073, 0.7756], ["O", 0.9743, 0.6936, 0.8653], ["N", 0.1622, 0.9806, 0.8528], ["O", 0.5198, 0.5217, 0.6536], ["O", 0.8935, 0.9899, 0.9045], ["O", 0.4952, 0.5553, 0.9612], ["O", 0.0923, 0.8131, 0.7501], ["O", 0.6876, 0.8787, 0.9594], ["O", 0.7069, 0.3894, 0.657], ["O", 0.3224, 0.1477, 0.9613], ["Ti", 0.2407, 0.7843, 0.9368], ["O", 0.0115, 0.5177, 0.656], ["Ti", 0.8673, 0.3392, 0.7611], ["O", 0.9535, 0.873, 0.7018], ["O", 0.5574, 0.8437, 0.8643], ["Ti", 0.0461, 0.7069, 0.7858], ["O", 0.8373, 0.2218, 0.6557], ["O", 0.7456, 0.6792, 0.7506], ["O", 0.3359, 0.482, 0.9013], ["O", 0.1747, 0.2581, 0.8546], ["O", 0.2226, 0.3462, 0.9596], ["Ti", 0.4695, 0.6015, 0.8009], ["O", 0.3414, 0.1465, 0.6537], ["O", 0.0088, 0.0364, 0.9595], ["Ti", 0.2352, 0.8001, 0.7324], ["O", 0.6722, 0.248, 0.8519], ["Ga", 0.4821, 0.1381, 0.9439], ["Ti", 0.5942, 0.2221, 0.729], ["N", 0.2545, 0.8923, 0.9047], ["Ti", 0.6759, 0.9659, 0.7283], ["Ti", 0.1838, 0.5277, 0.68], ["Ti", 0.7417, 0.1692, 0.8291], ["O", 0.5089, 0.1448, 0.904], ["O", 0.8868, 0.523, 0.7644], ["Ti", 0.9767, 0.4274, 0.925], ["O", 0.1657, 0.6961, 0.6997], ["O", 0.0354, 0.3659, 0.7548], ["Ga", 0.4396, 0.8632, 0.8387], ["Ti", 0.3555, 0.5453, 0.9408], ["N", 0.8275, 0.0488, 0.7027], ["N", 0.4415, 0.9544, 0.9577], ["O", 0.0601, 0.584, 0.8111], ["O", 0.264, 0.5213, 0.7146], ["O", 0.2288, 0.1525, 0.9078], ["O", 0.4153, 0.536, 0.8452], ["Ga", 0.5471, 0.8938, 0.9363], ["O", 0.2109, 0.8537, 0.802], ["O", 0.4861, 0.1178, 0.6997], ["O", 0.6241, 0.5248, 0.7086], ["O", 0.3948, 0.7247, 0.8099], ["Ti", 0.8085, 0.8159, 0.7773], ["O", 0.7107, 0.9064, 0.7615], ["Ga", 0.5695, 0.6396, 0.7283], ["O", 0.8407, 0.7011, 0.6565], ["Ti", 0.0083, 0.2039, 0.6829], ["Ti", 0.1625, 0.3669, 0.8811], ["O", 0.211, 0.9429, 0.7061], ["O", 0.1487, 0.3486, 0.6571], ["O", 0.2726, 0.1749, 0.8078], ["Ti", 0.2241, 0.5095, 0.7549], ["O", 0.9764, 0.9722, 0.7606], ["O", 0.4107, 0.2494, 0.8599], ["O", 0.8989, 0.6026, 0.7024], ["Ti", 0.8394, 0.0306, 0.939], ["O", 0.1329, 0.8072, 0.9621], ["O", 0.1539, 0.8524, 0.654], ["O", 0.999, 0.3568, 0.6982], ["O", 0.6706, 0.8552, 0.6513], ["N", 0.3309, 0.6501, 0.6566], ["N", 0.5972, 0.795, 0.7058], ["O", 0.4289, 0.8955, 0.7436], ["O", 0.1046, 0.4555, 0.8577], ["O", 0.7872, 0.1071, 0.8623], ["O", 0.8439, 0.2841, 0.7993], ["O", 0.9606, 0.0383, 0.6551], ["Ti", 0.8167, 0.9048, 0.6808], ["O", 0.4597, 0.4176, 0.8001], ["Ti", 0.1854, 0.1713, 0.9429], ["O", 0.687, 0.0305, 0.914], ["O", 0.8612, 0.178, 0.96], ["Ti", 0.6824, 0.1845, 0.8892], ["Ga", 0.6728, 0.5341, 0.6693], ["O", 0.2839, 0.6388, 0.9625], ["Ti", 0.86, 0.3725, 0.677], ["N", 0.7699, 0.3532, 0.718], ["Ga", 0.4995, 0.7911, 0.6706], ["Ti", 0.7638, 0.9206, 0.8745], ["Ti", 0.4868, 0.6623, 0.8794], ["Ti", 0.7765, 0.5248, 0.7319], ["O", 0.9675, 0.4688, 0.9618], ["O", 0.4405, 0.7248, 0.9181], ["O", 0.4453, 0.1098, 0.7863], ["Ti", 0.3469, 0.326, 0.8364], ["O", 0.0474, 0.3117, 0.9139], ["O", 0.4392, 0.5824, 0.7583], ["O", 0.6516, 0.7223, 0.8029], ["O", 0.4086, 0.0105, 0.848], ["O", 0.8071, 0.3401, 0.9068], ["O", 0.5741, 0.3462, 0.7528], ["Ti", 0.3448, 0.0143, 0.6738], ["Ga", 0.1403, 0.7318, 0.8794], ["Ti", 0.2003, 0.5703, 0.8257], ["O", 0.8547, 0.8971, 0.8462], ["O", 0.4579, 0.9452, 0.6559], ["Ti", 0.2844, 0.0173, 0.821], ["O", 0.9321, 0.7695, 0.8027], ["N", 0.6744, 0.1332, 0.7524], ["Ti", 0.3031, 0.0584, 0.8808], ["O", 0.2415, 0.4736, 0.7963], ["O", 0.112, 0.6092, 0.9134], ["O", 0.2723, 0.7167, 0.8565], ["O", 0.6209, 0.2935, 0.9602], ["O", 0.2724, 0.1632, 0.7492], ["Ga", 0.977, 0.8308, 0.844], ["O", 0.1932, 0.6532, 0.7592], ["Ti", 0.0321, 0.7725, 0.6854], ["O", 0.5987, 0.003, 0.8126], ["O", 0.1018, 0.1605, 0.709], ["O", 0.6581, 0.7185, 0.8884], ["Ti", 0.1022, 0.0228, 0.7321]]}, "structure_after_r2scan": {"lattice_angstrom": [[9.567, 5.524, 0.0], [-9.567, 5.524, 0.0], [0.0, 0.0, 45.625]], "sites_fractional": [["Ga", 0.0037, 0.5041, 0.6148], ["Ga", 0.1657, 0.8367, 0.6142], ["Ga", 0.9983, 0.0069, 0.6153], ["Ga", 0.1671, 0.3363, 0.6163], ["Ga", 0.3341, 0.6678, 0.6163], ["Ga", 0.3335, 0.1673, 0.6148], ["Ga", 0.5015, 0.5044, 0.6145], ["Ga", 0.6686, 0.8375, 0.6117], ["Ga", 0.4944, 0.9967, 0.6144], ["Ga", 0.6703, 0.3384, 0.6158], ["Ga", 0.8356, 0.6743, 0.6154], ["Ga", 0.833, 0.1724, 0.6153], ["N", 0.1691, 0.671, 0.6013], ["N", 0.3307, 0.0011, 0.5996], ["N", 0.1672, 0.1701, 0.6017], ["N", 0.3333, 0.4996, 0.6009], ["N", 0.4986, 0.8331, 0.6002], ["N", 0.5022, 0.3361, 0.6019], ["N", 0.669, 0.6691, 0.5997], ["N", 0.8338, 0.0079, 0.6002], ["N", 0.6635, 0.1682, 0.602], ["N", 0.8371, 0.5064, 0.6013], ["N", 0.9996, 0.8404, 0.6013], ["N", 0.0011, 0.3364, 0.6008], ["Ga", 0.1674, 0.6672, 0.5584], ["Ga", 0.3329, 0.0001, 0.5577], ["Ga", 0.1668, 0.1675, 0.5586], ["Ga", 0.333, 0.4997, 0.5584], ["Ga", 0.4989, 0.8329, 0.5579], ["Ga", 0.5005, 0.3338, 0.5586], ["Ga", 0.6672, 0.6665, 0.5576], ["Ga", 0.8339, 0.0017, 0.5578], ["Ga", 0.6662, 0.1668, 0.5587], ["Ga", 0.8341, 0.5012, 0.5585], ["Ga", 0.9997, 0.8343, 0.5583], ["Ga", 0.0005, 0.3337, 0.5583], ["N", 0.0, 0.5, 0.544], ["N", 0.1667, 0.8333, 0.544], ["N", 0.0, 0.0, 0.544], ["N", 0.1667, 0.3333, 0.544], ["N", 0.3333, 0.6667, 0.544], ["N", 0.3333, 0.1667, 0.544], ["N", 0.5, 0.5, 0.544], ["N", 0.6667, 0.8333, 0.544], ["N", 0.5, 0.0, 0.544], ["N", 0.6667, 0.3333, 0.544], ["N", 0.8333, 0.6667, 0.544], ["N", 0.8333, 0.1667, 0.544], ["Ga", 0.0, 0.5, 0.5011], ["Ga", 0.1667, 0.8333, 0.5011], ["Ga", 0.0, 0.0, 0.5011], ["Ga", 0.1667, 0.3333, 0.5011], ["Ga", 0.3333, 0.6667, 0.5011], ["Ga", 0.3333, 0.1667, 0.5011], ["Ga", 0.5, 0.5, 0.5011], ["Ga", 0.6667, 0.8333, 0.5011], ["Ga", 0.5, 0.0, 0.5011], ["Ga", 0.6667, 0.3333, 0.5011], ["Ga", 0.8333, 0.6667, 0.5011], ["Ga", 0.8333, 0.1667, 0.5011], ["N", 0.1667, 0.6667, 0.4871], ["N", 0.3333, 1.0, 0.4871], ["N", 0.1667, 0.1667, 0.4871], ["N", 0.3333, 0.5, 0.4871], ["N", 0.5, 0.8333, 0.4871], ["N", 0.5, 0.3333, 0.4871], ["N", 0.6667, 0.6667, 0.4871], ["N", 0.8333, 1.0, 0.4871], ["N", 0.6667, 0.1667, 0.4871], ["N", 0.8333, 0.5, 0.4871], ["N", 0.0, 0.8333, 0.4871], ["N", 1.0, 0.3333, 0.4871], ["Ga", 0.1667, 0.6667, 0.4442], ["Ga", 0.3333, 1.0, 0.4442], ["Ga", 0.1667, 0.1667, 0.4442], ["Ga", 0.3333, 0.5, 0.4442], ["Ga", 0.5, 0.8333, 0.4442], ["Ga", 0.5, 0.3333, 0.4442], ["Ga", 0.6667, 0.6667, 0.4442], ["Ga", 0.8333, 1.0, 0.4442], ["Ga", 0.6667, 0.1667, 0.4442], ["Ga", 0.8333, 0.5, 0.4442], ["Ga", 0.0, 0.8333, 0.4442], ["Ga", 1.0, 0.3333, 0.4442], ["N", 0.0, 0.5, 0.4302], ["N", 0.1667, 0.8333, 0.4302], ["N", 0.0, 0.0, 0.4302], ["N", 0.1667, 0.3333, 0.4302], ["N", 0.3333, 0.6667, 0.4302], ["N", 0.3333, 0.1667, 0.4302], ["N", 0.5, 0.5, 0.4302], ["N", 0.6667, 0.8333, 0.4302], ["N", 0.5, 0.0, 0.4302], ["N", 0.6667, 0.3333, 0.4302], ["N", 0.8333, 0.6667, 0.4302], ["N", 0.8333, 0.1667, 0.4302], ["Ga", 0.0, 0.5, 0.3873], ["Ga", 0.1667, 0.8333, 0.3873], ["Ga", 0.0, 0.0, 0.3873], ["Ga", 0.1667, 0.3333, 0.3873], ["Ga", 0.3333, 0.6667, 0.3873], ["Ga", 0.3333, 0.1667, 0.3873], ["Ga", 0.5, 0.5, 0.3873], ["Ga", 0.6667, 0.8333, 0.3873], ["Ga", 0.5, 0.0, 0.3873], ["Ga", 0.6667, 0.3333, 0.3873], ["Ga", 0.8333, 0.6667, 0.3873], ["Ga", 0.8333, 0.1667, 0.3873], ["N", 0.1667, 0.6667, 0.3732], ["N", 0.3333, 1.0, 0.3732], ["N", 0.1667, 0.1667, 0.3732], ["N", 0.3333, 0.5, 0.3732], ["N", 0.5, 0.8333, 0.3732], ["N", 0.5, 0.3333, 0.3732], ["N", 0.6667, 0.6667, 0.3732], ["N", 0.8333, 1.0, 0.3732], ["N", 0.6667, 0.1667, 0.3732], ["N", 0.8333, 0.5, 0.3732], ["N", 0.0, 0.8333, 0.3732], ["N", 1.0, 0.3333, 0.3732], ["H", 0.3333, 1.0, 0.3509], ["H", 0.1667, 0.1667, 0.3509], ["H", 0.3333, 0.5, 0.3509], ["H", 0.5, 0.8333, 0.3509], ["H", 0.6667, 0.6667, 0.3509], ["H", 0.6667, 0.1667, 0.3509], ["H", 0.8333, 0.5, 0.3509], ["H", 0.0, 0.8333, 0.3509], ["H", 1.0, 0.3333, 0.3509], ["Ga", 0.999, 0.4982, 0.0006], ["Ga", 0.1651, 0.8308, 0.0004], ["Ga", 0.001, 0.0039, 0.9998], ["Ga", 0.1714, 0.335, 0.9996], ["Ga", 0.3286, 0.6619, 0.003], ["Ga", 0.3345, 0.1662, 0.0006], ["Ga", 0.4991, 0.501, 0.9997], ["Ga", 0.6712, 0.8391, 0.9997], ["Ga", 0.4925, 0.988, 0.9978], ["Ga", 0.6593, 0.3227, 0.9974], ["Ga", 0.8336, 0.6645, 0.0063], ["Ga", 0.8374, 0.1717, 0.9984], ["N", 0.1623, 0.6647, 0.0155], ["N", 0.332, 0.9978, 0.0141], ["N", 0.1678, 0.1667, 0.014], ["N", 0.3341, 0.4982, 0.0155], ["N", 0.5005, 0.8284, 0.0141], ["N", 0.4998, 0.3352, 0.0137], ["N", 0.6683, 0.6696, 0.0133], ["N", 0.8365, 0.0038, 0.014], ["N", 0.6643, 0.1584, 0.0129], ["N", 0.8269, 0.4939, 0.0136], ["N", 0.9989, 0.8354, 0.0138], ["N", 0.0045, 0.334, 0.0142], ["Ga", 0.1658, 0.6662, 0.0575], ["Ga", 0.3341, 0.0001, 0.0567], ["Ga", 0.1672, 0.1674, 0.0567], ["Ga", 0.3329, 0.4991, 0.0574], ["Ga", 0.5004, 0.8337, 0.0568], ["Ga", 0.5003, 0.3337, 0.0564], ["Ga", 0.6651, 0.6672, 0.0572], ["Ga", 0.834, 0.0015, 0.0566], ["Ga", 0.6664, 0.1649, 0.0557], ["Ga", 0.832, 0.497, 0.0571], ["Ga", 0.0015, 0.8355, 0.0574], ["Ga", 0.0008, 0.3327, 0.0566], ["N", 0.0, 0.5, 0.071], ["N", 0.1667, 0.8333, 0.071], ["N", 0.0, 0.0, 0.071], ["N", 0.1667, 0.3333, 0.071], ["N", 0.3333, 0.6667, 0.071], ["N", 0.3333, 0.1667, 0.071], ["N", 0.5, 0.5, 0.071], ["N", 0.6667, 0.8333, 0.071], ["N", 0.5, 0.0, 0.071], ["N", 0.6667, 0.3333, 0.071], ["N", 0.8333, 0.6667, 0.071], ["N", 0.8333, 0.1667, 0.071], ["Ga", 0.0, 0.5, 0.1138], ["Ga", 0.1667, 0.8333, 0.1138], ["Ga", 0.0, 0.0, 0.1138], ["Ga", 0.1667, 0.3333, 0.1138], ["Ga", 0.3333, 0.6667, 0.1138], ["Ga", 0.3333, 0.1667, 0.1138], ["Ga", 0.5, 0.5, 0.1138], ["Ga", 0.6667, 0.8333, 0.1138], ["Ga", 0.5, 0.0, 0.1138], ["Ga", 0.6667, 0.3333, 0.1138], ["Ga", 0.8333, 0.6667, 0.1138], ["Ga", 0.8333, 0.1667, 0.1138], ["N", 0.1667, 0.6667, 0.1279], ["N", 0.3333, 1.0, 0.1279], ["N", 0.1667, 0.1667, 0.1279], ["N", 0.3333, 0.5, 0.1279], ["N", 0.5, 0.8333, 0.1279], ["N", 0.5, 0.3333, 0.1279], ["N", 0.6667, 0.6667, 0.1279], ["N", 0.8333, 1.0, 0.1279], ["N", 0.6667, 0.1667, 0.1279], ["N", 0.8333, 0.5, 0.1279], ["N", 0.0, 0.8333, 0.1279], ["N", 1.0, 0.3333, 0.1279], ["Ga", 0.1667, 0.6667, 0.1708], ["Ga", 0.3333, 1.0, 0.1708], ["Ga", 0.1667, 0.1667, 0.1708], ["Ga", 0.3333, 0.5, 0.1708], ["Ga", 0.5, 0.8333, 0.1708], ["Ga", 0.5, 0.3333, 0.1708], ["Ga", 0.6667, 0.6667, 0.1708], ["Ga", 0.8333, 1.0, 0.1708], ["Ga", 0.6667, 0.1667, 0.1708], ["Ga", 0.8333, 0.5, 0.1708], ["Ga", 0.0, 0.8333, 0.1708], ["Ga", 1.0, 0.3333, 0.1708], ["N", 0.0, 0.5, 0.1848], ["N", 0.1667, 0.8333, 0.1848], ["N", 0.0, 0.0, 0.1848], ["N", 0.1667, 0.3333, 0.1848], ["N", 0.3333, 0.6667, 0.1848], ["N", 0.3333, 0.1667, 0.1848], ["N", 0.5, 0.5, 0.1848], ["N", 0.6667, 0.8333, 0.1848], ["N", 0.5, 0.0, 0.1848], ["N", 0.6667, 0.3333, 0.1848], ["N", 0.8333, 0.6667, 0.1848], ["N", 0.8333, 0.1667, 0.1848], ["Ga", 0.0, 0.5, 0.2277], ["Ga", 0.1667, 0.8333, 0.2277], ["Ga", 0.0, 0.0, 0.2277], ["Ga", 0.1667, 0.3333, 0.2277], ["Ga", 0.3333, 0.6667, 0.2277], ["Ga", 0.3333, 0.1667, 0.2277], ["Ga", 0.5, 0.5, 0.2277], ["Ga", 0.6667, 0.8333, 0.2277], ["Ga", 0.5, 0.0, 0.2277], ["Ga", 0.6667, 0.3333, 0.2277], ["Ga", 0.8333, 0.6667, 0.2277], ["Ga", 0.8333, 0.1667, 0.2277], ["N", 0.1667, 0.6667, 0.2417], ["N", 0.3333, 1.0, 0.2417], ["N", 0.1667, 0.1667, 0.2417], ["N", 0.3333, 0.5, 0.2417], ["N", 0.5, 0.8333, 0.2417], ["N", 0.5, 0.3333, 0.2417], ["N", 0.6667, 0.6667, 0.2417], ["N", 0.8333, 1.0, 0.2417], ["N", 0.6667, 0.1667, 0.2417], ["N", 0.8333, 0.5, 0.2417], ["N", 0.0, 0.8333, 0.2417], ["N", 1.0, 0.3333, 0.2417], ["H", 0.3333, 1.0, 0.2641], ["H", 0.1667, 0.1667, 0.2641], ["H", 0.3333, 0.5, 0.2641], ["H", 0.5, 0.8333, 0.2641], ["H", 0.6667, 0.6667, 0.2641], ["H", 0.6667, 0.1667, 0.2641], ["H", 0.8333, 0.5, 0.2641], ["H", 0.0, 0.8333, 0.2641], ["H", 1.0, 0.3333, 0.2641], ["Ti", 0.4106, 0.2277, 0.7755], ["Ti", 0.5337, 0.9755, 0.7748], ["O", 0.9832, 0.6416, 0.8655], ["N", 0.1617, 0.9398, 0.852], ["O", 0.5319, 0.5318, 0.655], ["O", 0.8757, 0.9397, 0.9059], ["O", 0.4956, 0.5386, 0.9605], ["O", 0.0898, 0.7623, 0.75], ["O", 0.6977, 0.8845, 0.9596], ["O", 0.708, 0.3773, 0.6563], ["O", 0.3199, 0.1477, 0.9597], ["Ti", 0.2366, 0.7567, 0.9382], ["O", 0.0171, 0.5042, 0.6556], ["Ti", 0.8749, 0.2993, 0.7621], ["O", 0.9601, 0.8541, 0.7024], ["O", 0.5638, 0.8114, 0.8631], ["Ti", 0.0511, 0.6658, 0.7859], ["O", 0.8381, 0.2083, 0.6556], ["O", 0.7591, 0.6466, 0.7518], ["O", 0.3261, 0.4514, 0.9024], ["O", 0.1788, 0.2266, 0.8543], ["O", 0.2142, 0.345, 0.9591], ["Ti", 0.4758, 0.5668, 0.8014], ["O", 0.3299, 0.143, 0.6546], ["O", 0.0108, 0.0308, 0.9588], ["Ti", 0.2429, 0.7684, 0.733], ["O", 0.6795, 0.2173, 0.8518], ["Ga", 0.4743, 0.1228, 0.9435], ["Ti", 0.5977, 0.1933, 0.7304], ["N", 0.2496, 0.8453, 0.9035], ["Ti", 0.6742, 0.9236, 0.7279], ["Ti", 0.1874, 0.5089, 0.6801], ["Ti", 0.7464, 0.1318, 0.8296], ["O", 0.5097, 0.1205, 0.9039], ["O", 0.896, 0.4831, 0.7647], ["Ti", 0.9717, 0.3726, 0.9316], ["O", 0.1705, 0.6732, 0.6997], ["O", 0.0432, 0.328, 0.7542], ["Ga", 0.4403, 0.8267, 0.8382], ["Ti", 0.3551, 0.5316, 0.9407], ["N", 0.8234, 0.0205, 0.7022], ["N", 0.4383, 0.9395, 0.9571], ["O", 0.0759, 0.5494, 0.8113], ["O", 0.2712, 0.4942, 0.7135], ["O", 0.2216, 0.1134, 0.9071], ["O", 0.4152, 0.5009, 0.8455], ["Ga", 0.5481, 0.8793, 0.9365], ["O", 0.2203, 0.8206, 0.8007], ["O", 0.4775, 0.1046, 0.7022], ["O", 0.6281, 0.4872, 0.7093], ["O", 0.3974, 0.6873, 0.8099], ["Ti", 0.82, 0.7854, 0.7782], ["O", 0.7208, 0.871, 0.7606], ["Ga", 0.5867, 0.6053, 0.7315], ["O", 0.8368, 0.6895, 0.6568], ["Ti", 0.0046, 0.1833, 0.683], ["Ti", 0.155, 0.3222, 0.8818], ["O", 0.2096, 0.9166, 0.7085], ["O", 0.1472, 0.3306, 0.6569], ["O", 0.2805, 0.1413, 0.8075], ["Ti", 0.2318, 0.4725, 0.7541], ["O", 0.9868, 0.9394, 0.7612], ["O", 0.4103, 0.2078, 0.8597], ["O", 0.8993, 0.5742, 0.7007], ["Ti", 0.8509, 0.0295, 0.9356], ["O", 0.1301, 0.7924, 0.9616], ["O", 0.1492, 0.8414, 0.6549], ["O", 0.0007, 0.3404, 0.698], ["O", 0.6719, 0.8327, 0.6517], ["N", 0.3353, 0.6353, 0.6569], ["N", 0.6171, 0.7497, 0.7057], ["O", 0.4425, 0.8606, 0.7424], ["O", 0.1003, 0.4144, 0.8592], ["O", 0.7909, 0.0667, 0.862], ["O", 0.8564, 0.2456, 0.8003], ["O", 0.9635, 0.0223, 0.6551], ["Ti", 0.822, 0.8808, 0.68], ["O", 0.468, 0.3852, 0.8014], ["Ti", 0.1773, 0.1635, 0.9391], ["O", 0.6896, 0.019, 0.9144], ["O", 0.8775, 0.1908, 0.9585], ["Ti", 0.6835, 0.1619, 0.8896], ["Ga", 0.682, 0.521, 0.6709], ["O", 0.2929, 0.6334, 0.9635], ["Ti", 0.8636, 0.3598, 0.6772], ["N", 0.7715, 0.3226, 0.7172], ["Ga", 0.5126, 0.6864, 0.6706], ["Ti", 0.7604, 0.8729, 0.8732], ["Ti", 0.4779, 0.629, 0.8789], ["Ti", 0.7859, 0.4904, 0.7324], ["O", 0.9571, 0.4618, 0.9622], ["O", 0.4476, 0.7079, 0.9181], ["O", 0.4479, 0.0755, 0.7826], ["Ti", 0.3517, 0.2898, 0.8366], ["O", 0.0381, 0.2321, 0.915], ["O", 0.4455, 0.5447, 0.7588], ["O", 0.6579, 0.69, 0.8025], ["O", 0.4088, 0.9729, 0.8479], ["O", 0.824, 0.3132, 0.9075], ["O", 0.5857, 0.3227, 0.7542], ["Ti", 0.3413, 0.0111, 0.674], ["Ga", 0.1415, 0.6657, 0.8815], ["Ti", 0.2093, 0.5274, 0.8265], ["O", 0.8574, 0.8454, 0.8471], ["O", 0.4439, 0.9594, 0.6529], ["Ti", 0.2863, 0.9802, 0.8205], ["O", 0.939, 0.7284, 0.8034], ["N", 0.6827, 0.1002, 0.752], ["Ti", 0.2973, 0.0141, 0.8807], ["O", 0.2485, 0.4367, 0.7962], ["O", 0.1215, 0.5543, 0.9163], ["O", 0.2871, 0.6712, 0.8588], ["O", 0.6173, 0.2758, 0.9598], ["O", 0.2782, 0.147, 0.7484], ["Ga", 0.9817, 0.7793, 0.8451], ["O", 0.2046, 0.6176, 0.7584], ["Ti", 0.0423, 0.7542, 0.6875], ["O", 0.5997, 0.9697, 0.8126], ["O", 0.1011, 0.1406, 0.7087], ["O", 0.6483, 0.6755, 0.8874], ["Ti", 0.1069, 0.0049, 0.7312]]}, "definitions": "The barrier for holes is the channel's valence edge less the insulator's, and that for electrons is the insulator's conduction edge less the channel's. By our own rule, the glass's valence edge passes over one filled level for every 20 anions, which in oxides usually puts it 0.2 to 0.7 eV under the highest, and with nitrogen can put it further. Its conduction edge passes over up to as many empty levels that are spread over fewer than ten atoms.", "run_times": ["r²SCAN and HSE06 on the channel's crystal (4 atoms): 11 s on 16 vCPUs (Intel Xeon).", "melt, quench and vibrations of the glass with PET-MAD, 6 runs (112 atoms): 2,235 to 2,760 s each on 4 vCPUs (AMD EPYC).", "r²SCAN relaxation of the glass in the DFT code, 6 runs (112 atoms): 263 to 817 s each on 16 vCPUs (Intel Xeon).", "levels of the glass in the DFT code, once with HSE06 and twice with dielectric-dependent PBE0, 6 runs (112 atoms): 540 to 1,491 s each on 16 vCPUs (Intel Xeon).", "melt and quench of the insulator on the channel with PET-MAD, 10 runs (289 atoms): 580 to 1,475 s each on 16 vCPUs (AMD EPYC, Intel Xeon).", "r²SCAN relaxation of the stack in the DFT code, 10 runs (379 atoms): 404 to 750 s each on 16 vCPUs (Intel Xeon)."]}